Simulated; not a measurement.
{"material": "amorphous Al₆₁Mg₃₁Si₈ oxide", "nominal_atomic_percent": {"Al": 25.58, "Mg": 13.0, "O": 58.07, "Si": 3.35}, "how_its_cells_were_made": "The learned potential PET-MAD-S 1.6 cooled 6 melts of about 101 atoms (starting temperature 2900 to 3700 K) at 63 to 82 K/ps, with its pressure corrected to DFT's, to 45% of their starting temperature, and then to 300 K in a few ps. VASP, in r²SCAN+rVV10 without spin, then relaxed each glass's atoms and volume at 0 K. Springs kept the hot anions from pairing. So fast a quench leaves more disorder than a real glass has, and the composition may really crystallise or unmix.", "cell": "Number 1 of 6. One cell's values scatter about the glass's.", "atoms_in_the_cell": {"Al": 26, "Mg": 13, "O": 58, "Si": 3}, "structure": {"method": "A learned potential's quench, last relaxed in r²SCAN+rVV10 by our DFT code.", "cubic_cell_side_angstrom": 10.378, "positions_angstrom": {"Al": [[3.5, 6.34, 10.37], [6.06, 4.3, 8.98], [3.67, 2.73, 7.38], [9.09, 0.09, 4.17], [7.31, 6.17, 7.42], [4.23, 9.99, 7.04], [8.91, 0.05, 1.05], [7.2, 2.82, 4.42], [2.88, 5.44, 5.75], [0.11, 2.73, 1.56], [8.65, 1.5, 8.62], [9.74, 5.57, 2.25], [5.11, 7.74, 5.86], [5.35, 4.77, 1.22], [6.68, 9.55, 4.59], [1.31, 0.59, 3.13], [1.62, 4.65, 8.64], [0.6, 6.69, 0.17], [2.35, 6.6, 2.92], [9.34, 8.24, 6.44], [5.36, 4.5, 5.59], [6.93, 6.32, 3.5], [7.55, 2.7, 1.04], [1.72, 9.02, 4.92], [2.92, 2.79, 1.4], [8.89, 4.49, 9.57]], "Mg": [[2.1, 7.76, 7.75], [7.65, 7.06, 0.32], [6.66, 0.74, 2.55], [5.68, 1.33, 9.6], [1.31, 3.63, 4.07], [10.14, 9.23, 9.32], [4.23, 1.12, 4.73], [6.75, 2.51, 7.07], [1.1, 1.71, 9.12], [9.59, 8.28, 2.62], [3.88, 8.98, 2.65], [10.31, 5.34, 6.67], [6.96, 9.28, 7.89]], "O": [[6.26, 3.54, 0.29], [3.46, 8.51, 6.51], [1.96, 5.55, 10.12], [8.68, 6.59, 3.16], [1.92, 5.78, 7.2], [7.14, 0.85, 8.1], [10.03, 1.75, 7.49], [6.47, 6.01, 1.79], [3.52, 6.89, 1.65], [5.14, 2.82, 8.36], [10.09, 1.09, 2.08], [5.66, 9.65, 6.05], [6.24, 7.5, 7.21], [8.2, 9.79, 2.66], [3.66, 1.16, 6.67], [6.66, 4.81, 4.39], [0.3, 9.49, 3.74], [3.63, 3.88, 6.04], [8.86, 8.93, 7.94], [6.42, 8.32, 9.9], [4.91, 9.97, 8.66], [2.47, 0.2, 4.49], [2.25, 10.13, 1.82], [2.07, 5.4, 4.2], [0.88, 7.73, 9.25], [1.42, 2.81, 0.42], [7.16, 2.71, 2.69], [9.28, 8.67, 0.67], [7.46, 0.91, 4.47], [5.25, 10.21, 3.47], [5.67, 2.66, 5.32], [0.76, 6.74, 2.02], [6.18, 7.76, 4.3], [0.48, 3.69, 5.81], [3.75, 7.65, 9.21], [8.81, 6.51, 6.55], [7.29, 0.98, 0.66], [2.7, 7.98, 3.89], [9.41, 5.82, 0.48], [4.27, 9.41, 0.65], [6.28, 4.72, 7.15], [2.28, 3.1, 8.32], [2.01, 2.27, 2.87], [7.51, 5.64, 9.15], [9.65, 0.72, 9.83], [7.93, 3.16, 8.72], [4.47, 6.12, 5.54], [0.74, 8.31, 6.22], [3.87, 1.52, 0.54], [4.82, 5.3, 9.92], [9.1, 3.3, 0.57], [8.42, 9.11, 5.19], [3.95, 4.06, 1.93], [2.1, 0.04, 9.49], [8.33, 2.98, 5.83], [10.19, 1.38, 4.8], [10.29, 4.03, 2.76], [10.27, 4.67, 8.53]], "Si": [[4.89, 8.69, 9.69], [2.99, 0.11, 0.44], [9.86, 2.42, 6.0]]}}, "density": {"method": "The volume that VASP's r²SCAN+rVV10 gave after the learned potential's quench.", "known_error": "It was 4% from the measured density (root mean square) in 45 oxide glasses and dense films.", "g_per_cm3": 3.02}, "thermal_conductivity": {"method": "Calculated by the harmonic theory of Allen and Feldman, in r²SCAN+rVV10 without spin, by our plane-wave PAW DFT code. That relaxed the cell's atoms again at its volume, to 0.003 eV/Å, and found its force constants by perturbation theory, at 500 eV and Γ. They were interpolated to 4×4×4 wavevectors, with the long-ranged forces of the Born charges. A mode's diffusivity sums its couplings to the others by the heat flux, and we gave that sum's delta function a Gaussian's standard deviation of 1.5 meV, which is four spacings of the lower half of the modes. The modes have Bose–Einstein statistics, and the structure is frozen at every temperature. Anharmonicity, the long free paths of sound waves, any electrons' heat and a film's interfaces are left out.", "known_error": "It usually reads low, and it failed its check on films. For about 55 bulk oxide glasses at room temperature, it gave a median 0.8 of the measured value, and 0.65 to 1.1 for eight in ten. About a quarter of those were measured as diffusivities, which we multiplied by our own heat capacities. For 19 oxide and nitride films the median was 0.8 too, but that range was 0.5 to 1.6, and it predicted the changes between one laboratory's films no better than assuming none. In–Zn and In–Ga–Zn oxides read 0.45 to 0.75, and no oxide of Hf or Zr could be checked. Other temperatures are nearly unchecked, and the cold values can be much lower still, as Si₃N₄'s was at 100 K.", "at_300_k_w_per_m_k": 1.38, "along_x_y_and_z_at_300_k_w_per_m_k": [1.37, 1.41, 1.38], "by_temperature_w_per_m_k": {"100 K": 0.558, "150 K": 0.868, "200 K": 1.1, "250 K": 1.26, "300 K": 1.38, "400 K": 1.54, "500 K": 1.62, "600 K": 1.67}}, "dielectric_response": {"method": "Perturbation theory in r²SCAN+rVV10 by our DFT code, on a shifted 2×2×2 mesh, with the ions' part from the harmonic modes at Γ. One soft mode can dominate that part in a cell.", "known_error": "These weren't themselves checked against measurements. In 356 oxide cells both constants were a median 2% above those of a method in VASP, whose static constant erred by about 25% against measured oxides. That one was 1.6 to 1.8 times too high for five of nine films with much La or Zr, and only 0.4 to 0.6 of the four highest measured constants, those of Nb₂O₅, SrTa₂O₆, LaLuO₃ and a bismuth borate.", "electronic_dielectric_constant": 2.74, "static_dielectric_constant": 9.75, "mean_born_charges_e": {"Al": 2.68, "Mg": 2.02, "O": -1.81, "Si": 3.02}}, "run_times": ["r²SCAN+rVV10 relaxation, perturbation theory with a field and Allen–Feldman sums in our DFT code (100 atoms): 392 s on 16 vCPUs (AMD EPYC)."]}